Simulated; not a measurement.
{"formula": "YNbO4", "space_group": "C2/c", "property": "point defect", "of": {"defect": "F on O's site", "site": ["O", "8f", 0.1604, 0.2896, 0.6617]}, "method": {"name": "HSE06 supercell at one k-point, with the atoms held where r²SCAN left them after a search in PBEsol, and corrected for its size", "program": "VASP 6.6.1, with our DFT code for the band gap and the permittivities, and pydefect 0.10.1 for the correction", "known_error": "Twenty donors' levels were 0.13 eV from measured ones on average, but the eight deeper than 0.1 eV were 0.3 off and the worst 1.2."}, "notes": ["The study in r²SCAN has these doubts. A charge more negative than −1 would be unusual for this defect, and isn't counted. Its last electrons may be trapped on the host's atoms beside it. Whether a charge more negative than −1 is stable isn't known, since that turns on an energy that this method can't give. The hybrid ran only on its structures, so a level beside a charge of −2 isn't settled here either.", "Only the nearest neighbours are listed, so longer bonds may be left out.", "The remaining notes are on the crystal's structure and ground state.", "In a wide-gap oxide of Ti, V, Nb, Ta, Mo or W, the gap in r²SCAN is typically 0 to 15% below the measured edge of absorption, by our tests."], "caution": "Some of these results are doubtful; see the notes after them.", "values": {"host_band_gap_eV": 5.24, "stable_charges": [1, 0, -1], "further_charges_may_be_stable": true, "transition_levels": [{"charges": "+1/0", "above_valence_band_eV": 3.95, "below_conduction_band_eV": 1.29}, {"charges": "0/-1", "above_valence_band_eV": 4.62, "below_conduction_band_eV": 0.62}]}, "structure": {"cell": {"a": 7.084, "b": 10.985, "c": 5.093, "beta": 131.81}, "sites": [["Y", "4e", 0, 0.1285, 0.25], ["Nb", "4e", 0, 0.6081, 0.25], ["O", "8f", 0.1604, 0.2896, 0.6617], ["O", "8f", 0.2469, 0.4675, 0.2017]], "relaxed_in": "r²SCAN", "starting_structure": "a measured one from the Crystallography Open Database"}, "ground_state": {"method": "r²SCAN", "program": "our DFT code", "energy_above_hull_meV_per_atom": 0, "magnetic_order": "none"}, "notes_on_the_results": {"notes": ["Charges from +1 to −3 were calculated, in a supercell of 60 atoms whose images lie 9.8 Å apart. There, at one mean-value k-point, away from Γ, VASP relaxed 15 defect structures with PBEsol, and then, with r²SCAN, the best at each charge that the defect held. A relaxation stops, often at its first step in the second functional, once it is predicted to gain under 4 meV more in the first or 8 meV in the second, and that gain is counted. One that runs out of steps may have up to 50 meV left. The size correction (after Kumagai and Oba) uses a static permittivity of 13 to 30 by axis. Of two sites it is on the one that is lowest at a charge of +1, by 0.16 eV in PBEsol. Its other charges were started only there, and on another site its levels may differ.", "VASP then ran HSE06 on four of the defect's structures and on the perfect cell, with the atoms held. Those are the states that were stable in r²SCAN or might become so, and the hybrid hasn't tested any other charge. The valence-band top is the perfect cell's highest level, moved by r²SCAN's step from its k-point to the true top, and the gap of 5.2 eV is HSE06's by our DFT code.", "As the Fermi level rises through the gap, the defect's charge seems to go from +1 to 0, then −1, then −2. (+1/0) lies 3.95 eV above the valence-band top and 1.29 eV below the conduction-band bottom. (0/−1) lies 4.62 eV above the valence-band top and 0.62 eV below the conduction-band bottom. (−1/−2) isn't settled, and came out 4.75 eV above the valence-band top and 0.49 eV below the conduction-band bottom.", "Counting from the valence-band top, the study from r²SCAN's energies, in the same gap, has (+1/0) at 4.08 eV; (0/−1) at 4.58 eV; (−1/−2) at 4.66 eV. Not all of that study's levels are settled.", "At a charge of +1, it has 1 Nb at 2.09 Å and 2 Y at 2.40 Å, where O had 1 Nb at 1.85 Å and 2 Y at 2.31 to 2.38 Å. At a charge of 0, with one unpaired electron and 89% of the atoms' spin on one Nb, it has 1 Nb at 2.12 Å and 2 Y at 2.33 to 2.36 Å, where O had 1 Nb at 1.85 Å and 2 Y at 2.31 to 2.38 Å. At a charge of −1, it has 1 Nb at 2.29 Å, 2 Y at 2.32 to 2.46 Å and 4 O at 2.64 to 2.78 Å, where O had 1 Nb at 1.85 Å, 2 Y at 2.31 to 2.38 Å and 4 O at 2.71 to 2.81 Å. At a charge of −2, with one unpaired electron and 76% of the atoms' spin on two Nb, it has 2 Y at 2.31 to 2.45 Å, 1 Nb at 2.34 Å and 4 O at 2.65 to 2.77 Å, where O had 1 Nb at 1.85 Å, 2 Y at 2.31 to 2.38 Å and 4 O at 2.71 to 2.81 Å.", "In the study in r²SCAN, the last electron at a charge of −1 is bound hardly more deeply, if at all, than one that traps itself in the perfect crystal, which gains 0.65 eV with its self-interaction avoided. So it may belong or pass to the host, and that charge may not be stable. In such a compound of Nb, HSE06's gap may be too wide as well as too narrow, and the levels' depths err with it."]}, "run_times": {"this_property": ["Our DFT code, r²SCAN single point (12 atoms, 75 k-points): 4 s on 4 vCPUs (Intel Xeon).", "Our DFT code, HSE06 single point with band energies (12 atoms, 45 k-points, bands at 6 k-points): 35 s on 16 vCPUs (Intel Xeon).", "Our DFT code, r²SCAN single point with band energies (12 atoms, 128 k-points, bands at 4 k-points): 9 s on 4 vCPUs (Intel Xeon).", "Our DFT code, r²SCAN DFPT Γ-point phonons, permittivity and Born charges with their ground state (12 atoms, 75 k-points): 2.4 min on 16 vCPUs (Intel Xeon).", "pydefect, finite-size charge corrections, 18 runs: 2 s each on 4 vCPUs, summing to 36 s.", "Its runs, timed or not, include those on the perfect crystal, and the semilocal search for the defect's structures."]}}